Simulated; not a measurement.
{"material": "amorphous SiO₂/largely crystalline HfO₂ with an oxide layer of 75% Sr and 25% V", "family": "dipole layers between amorphous silica and largely crystalline hafnia", "design": {"dopant": "V", "codopant": "Sr", "share": 75}, "added_cations_1e14_per_cm2": {"Sr": 5.44, "V": 1.81}, "method": "Learned potentials made this structure. NEP89 quenched the two films, and PET-MAD relaxed them, and then, with every mass set to 25 u, melted the middle of the stack at 5000 K, held it at 3200 K for 4.5 ps, cooled it to 1400 K in 9 ps and then to 100 K, and relaxed it. r²SCAN at 500 eV (PAW, Γ point, dipole correction) then relaxed it for up to 12 steps, towards 0.12 eV/Å. Atoms tagged 0 stayed where the potentials put them, and those tagged 2 moved as one body. The undoped stacks' and crystalline oxides' values were calculated beforehand in the DFT code, with the same PAW files. A threshold shift is the vacuum step of a blank, which is the same stack with a layer of HfO₂, less this stack's.", "check_against_measurements": "This method missed its check: for six elements, differences between mean shifts were 0.32 V off, where 0.25 was allowed and predicting no change gives 0.44. That supports a large change's direction, and not its size. The other quantities are unchecked. Measured with Sr alone, in other stacks: the most negative of five caps of unknown dose (Kirsch et al., Applied Physics Letters, 2008), whose shifts were 0.25 to 0.6 V in size (Sivasubramani et al., VLSI Symposium 2007). No measured shift was compared for V.", "limits": "There is no silicon channel, gate metal or fixed charge, and the layer was put at the interface by hand. The potentials have no explicit long-range electrostatics. PET-MAD's energies favour large dipoles more than r²SCAN's do, so it probably exaggerates differences between layers. The slab's free faces can set its gap. The melt's height is fixed by an assumed volume for each oxide, which the added thickness mostly repeats.", "note": "This is one small glass. Its step scatters from glass to glass by 0.6 to 1.2 V, depending on the layer, so only the mean of many is a prediction. A state's shares are as the DFT code divides it among the atoms, and another division would give other shares.", "zero_of_the_shifts": "The blank only adds HfO₂ to HfO₂, which should shift nothing, yet its vacuum step lies 0.26 ± 0.05 V from that of the stack with no layer, for an unknown cause. So the zero of these shifts is unsure by about that much, and those from the blank were mostly more negative than the measured ones.", "threshold_shift_of_all_cells_V": {"mean": -0.966, "standard_error": 0.083, "cells": 128, "mean_from_the_stack_with_no_layer": -0.702}, "r2SCAN": {"vacuum_step_hafnia_less_silica_eV": -0.057, "slab_gap_eV": 3.359, "highest_filled_state_shares": {"Si": 0.0, "O": 0.95, "Hf": 0.04, "Sr": 0.0, "V": 0.0}, "lowest_empty_state_shares": {"Si": 0.0, "O": 0.27, "Hf": 0.05, "Sr": 0.01, "V": 0.67}, "threshold_shift_V": -1.348, "largest_force_left_eV_per_angstrom": 0.095, "dopants": {"Sr": {"effective_coordination_number": 5.93, "oxygen_bond_angstrom": 2.571, "share_of_its_oxygens_on_Si": 0.48, "share_of_its_oxygens_on_Hf": 0.48}, "V": {"effective_coordination_number": 3.86, "oxygen_bond_angstrom": 1.709, "share_of_its_oxygens_on_Si": 0.12, "share_of_its_oxygens_on_Hf": 0.5}}, "Si_O_Si_bridges": 44, "oxygens_on_one_Si": 8, "O_O_bonds": 0}, "structure_from_the_learned_potentials": {"cell_angstrom": [10.5, 10.5, 29.0], "elements": "Si O Si O O Si Si O Si O O O O Si O Si O O O O Si O Si O O Si Si Si O O O O Si O O Si O O O Si O O O Si O Si O O O O O O O Si Si O O O O O O O Si Si Si O Si O O Si O O O Hf O O O Hf Hf O Hf O O O O O O O O O O Hf O O O Hf O O O Hf O O O O O Hf O O O Hf O Hf O Hf Hf O Hf O O O O O Hf Hf O Hf Hf O O O Hf O Hf Hf O O Hf O O O Hf O Hf Hf O O O O Sr Sr V O Sr Sr O V O Sr O O O Sr O", "tags": "0000110001101111111110100001111010101101010011010100110011100000000011001221112122121221222111111121221122212212212212111222111122122112212221111111111111111111111", "positions_angstrom": [[4.75, 7.036, 8.553], [2.42, 5.132, 5.807], [0.911, 1.338, 6.072], [9.968, 1.146, 5.303], [7.857, 10.364, 11.411], [7.373, 5.684, 9.217], [4.015, 5.354, 6.185], [6.361, 6.863, 8.763], [9.177, 10.267, 5.736], [10.4, 7.69, 9.926], [5.446, 0.396, 12.357], [8.077, 5.046, 7.906], [2.847, 3.819, 13.016], [4.691, 0.787, 10.907], [6.743, 4.529, 10.143], [0.328, 0.225, 13.871], [2.353, 4.209, 10.453], [9.889, 0.266, 15.252], [4.362, 0.18, 9.17], [1.993, 9.041, 9.181], [1.532, 4.842, 9.227], [4.184, 5.686, 7.794], [3.46, 9.302, 9.781], [8.884, 2.545, 8.018], [4.571, 6.675, 5.397], [6.017, 2.934, 6.16], [1.333, 4.062, 6.401], [6.956, 10.452, 12.753], [1.206, 9.402, 14.275], [10.088, 6.098, 12.176], [3.523, 10.038, 11.229], [9.097, 10.41, 7.376], [7.962, 2.598, 13.099], [2.568, 8.235, 5.416], [3.864, 2.163, 11.107], [8.727, 3.839, 7.044], [10.212, 10.426, 12.38], [6.158, 1.338, 10.075], [7.56, 3.459, 5.955], [9.866, 6.296, 10.636], [10.188, 4.301, 6.407], [6.622, 3.149, 12.369], [1.618, 2.688, 5.566], [0.97, 7.788, 8.769], [1.835, 6.39, 8.799], [9.252, 0.677, 11.334], [4.386, 8.223, 7.493], [9.048, 2.216, 11.866], [6.209, 0.022, 7.412], [9.765, 0.738, 9.805], [0.701, 8.116, 7.234], [10.209, 9.089, 5.216], [0.002, 4.976, 9.805], [3.435, 3.66, 11.555], [6.171, 10.5, 5.782], [0.667, 1.459, 7.672], [8.338, 6.454, 10.214], [6.645, 5.724, 12.781], [4.194, 7.822, 9.878], [5.818, 1.536, 5.32], [7.659, 10.104, 5.206], [1.819, 3.884, 7.922], [4.148, 8.184, 5.87], [5.887, 1.155, 8.521], [1.2, 8.951, 5.93], [4.926, 4.071, 5.767], [9.696, 1.158, 8.262], [5.078, 9.391, 5.28], [7.543, 1.132, 13.732], [6.279, 4.608, 11.715], [1.77, 10.483, 5.942], [5.759, 2.565, 7.73], [4.343, 3.711, 18.576], [4.273, 2.513, 23.37], [0.273, 9.516, 21.782], [9.573, 2.561, 18.031], [6.889, 9.297, 18.063], [5.524, 9.551, 19.53], [6.939, 7.763, 22.267], [2.676, 4.74, 16.26], [4.276, 6.011, 23.369], [3.13, 0.763, 23.792], [1.135, 0.694, 20.017], [5.572, 7.761, 23.739], [1.813, 2.415, 18.195], [0.275, 6.015, 21.781], [5.523, 9.515, 21.783], [4.466, 6.334, 17.89], [0.32, 4.262, 23.736], [8.049, 2.513, 21.978], [8.051, 6.013, 21.976], [0.833, 6.096, 16.458], [4.317, 7.748, 19.93], [9.556, 9.704, 17.916], [1.728, 6.083, 18.338], [5.74, 6.239, 19.623], [6.909, 2.668, 18.071], [4.03, 9.457, 18.077], [8.379, 4.263, 23.789], [0.243, 5.874, 19.667], [5.52, 2.514, 21.783], [3.131, 7.764, 23.791], [5.768, 10.176, 15.538], [1.456, 7.77, 20.171], [0.27, 2.512, 21.779], [9.525, 2.512, 23.366], [3.129, 4.264, 23.794], [8.706, 3.556, 14.101], [5.571, 4.262, 23.739], [9.527, 9.512, 23.37], [6.721, 0.724, 20.154], [9.524, 6.012, 23.366], [0.323, 0.764, 23.738], [0.661, 9.337, 16.301], [1.688, 4.263, 22.266], [2.801, 9.514, 21.979], [2.622, 0.592, 18.341], [5.523, 6.012, 21.782], [2.052, 7.76, 16.376], [9.475, 7.562, 19.429], [1.467, 4.262, 20.2], [8.381, 0.765, 23.794], [4.275, 9.513, 23.368], [6.938, 0.763, 22.268], [6.8, 7.819, 20.163], [0.055, 9.265, 19.678], [8.236, 7.862, 17.742], [2.117, 0.41, 16.394], [2.798, 2.514, 21.981], [2.802, 6.012, 21.979], [5.668, 2.439, 19.61], [5.571, 0.765, 23.741], [1.688, 0.762, 22.264], [2.922, 7.747, 18.463], [9.868, 5.329, 17.751], [8.05, 9.513, 21.985], [1.69, 7.763, 22.265], [4.277, 0.985, 19.448], [8.381, 7.76, 23.793], [0.322, 7.764, 23.737], [6.937, 4.263, 22.265], [6.629, 4.322, 20.106], [8.242, 4.164, 18.482], [0.399, 2.664, 19.58], [7.044, 9.008, 13.47], [9.418, 4.247, 20.051], [0.346, 5.043, 14.926], [7.29, 6.047, 18.228], [7.915, 0.815, 16.829], [8.628, 6.118, 14.151], [4.128, 4.72, 17.194], [9.866, 7.629, 16.31], [0.795, 2.672, 16.001], [4.322, 5.54, 14.052], [4.659, 4.723, 11.52], [6.106, 8.657, 14.961], [4.642, 7.993, 14.486], [0.453, 3.84, 12.772], [7.164, 7.638, 15.883], [5.308, 4.481, 16.082], [1.499, 9.324, 18.298], [3.427, 10.36, 14.219], [1.186, 1.577, 13.801]]}, "structure_after_r2SCAN": {"cell_angstrom": [10.5, 10.5, 29.0], "elements": "Si O Si O O Si Si O Si O O O O Si O Si O O O O Si O Si O O Si Si Si O O O O Si O O Si O O O Si O O O Si O Si O O O O O O O Si Si O O O O O O O Si Si Si O Si O O Si O O O Hf O O O Hf Hf O Hf O O O O O O O O O O Hf O O O Hf O O O Hf O O O O O Hf O O O Hf O Hf O Hf Hf O Hf O O O O O Hf Hf O Hf Hf O O O Hf O Hf Hf O O Hf O O O Hf O Hf Hf O O O O Sr Sr V O Sr Sr O V O Sr O O O Sr O", "tags": "0000110001101111111110100001111010101101010011010100110011100000000011001221112122121221222111111121221122212212212212111222111122122112212221111111111111111111111", "positions_angstrom": [[4.75, 7.036, 8.553], [2.42, 5.132, 5.807], [0.911, 1.338, 6.072], [9.968, 1.146, 5.303], [7.9, 10.32, 11.331], [7.381, 5.685, 9.217], [4.015, 5.354, 6.185], [6.361, 6.863, 8.763], [9.177, 10.267, 5.736], [10.414, 7.676, 9.931], [5.499, 0.318, 12.307], [8.077, 5.046, 7.906], [2.882, 3.811, 12.979], [4.716, 0.769, 10.898], [6.785, 4.501, 10.121], [0.484, 0.114, 13.763], [2.371, 4.196, 10.426], [10.083, 0.147, 15.155], [4.376, 0.167, 9.165], [1.999, 9.041, 9.166], [1.539, 4.846, 9.218], [4.184, 5.686, 7.794], [3.459, 9.301, 9.779], [8.884, 2.545, 8.018], [4.571, 6.675, 5.397], [6.017, 2.934, 6.16], [1.333, 4.062, 6.401], [7.016, 10.374, 12.685], [1.373, 9.289, 14.126], [10.132, 6.036, 12.148], [3.526, 10.035, 11.222], [9.097, 10.41, 7.376], [7.998, 2.534, 13.049], [2.568, 8.235, 5.416], [3.886, 2.144, 11.087], [8.727, 3.839, 7.044], [10.269, 10.337, 12.311], [6.175, 1.333, 10.064], [7.56, 3.459, 5.955], [9.877, 6.277, 10.624], [10.188, 4.301, 6.407], [6.656, 3.084, 12.319], [1.618, 2.688, 5.566], [0.97, 7.788, 8.769], [1.846, 6.394, 8.792], [9.301, 0.619, 11.303], [4.386, 8.223, 7.493], [9.089, 2.158, 11.823], [6.209, 0.022, 7.412], [9.819, 0.712, 9.781], [0.701, 8.116, 7.234], [10.209, 9.089, 5.216], [0.002, 4.971, 9.76], [3.465, 3.644, 11.523], [6.171, 10.5, 5.782], [0.667, 1.459, 7.672], [8.349, 6.454, 10.204], [6.693, 5.666, 12.749], [4.185, 7.815, 9.874], [5.818, 1.536, 5.32], [7.659, 10.104, 5.206], [1.819, 3.884, 7.922], [4.148, 8.184, 5.87], [5.887, 1.155, 8.521], [1.2, 8.951, 5.93], [4.926, 4.071, 5.767], [9.696, 1.158, 8.262], [5.078, 9.391, 5.28], [7.607, 1.054, 13.658], [6.316, 4.555, 11.692], [1.77, 10.483, 5.942], [5.759, 2.565, 7.73], [4.582, 3.503, 18.398], [4.55, 2.373, 23.223], [0.55, 9.376, 21.635], [9.836, 2.424, 17.906], [7.127, 9.176, 17.932], [5.77, 9.425, 19.394], [7.216, 7.623, 22.12], [2.87, 4.614, 16.118], [4.552, 5.872, 23.222], [3.407, 0.624, 23.645], [1.426, 0.548, 19.871], [5.849, 7.621, 23.592], [2.076, 2.272, 18.055], [0.552, 5.875, 21.634], [5.8, 9.375, 21.636], [4.703, 6.152, 17.751], [0.597, 4.123, 23.589], [8.326, 2.373, 21.831], [8.328, 5.873, 21.829], [1.04, 5.966, 16.322], [4.583, 7.603, 19.776], [9.808, 9.572, 17.798], [1.973, 5.961, 18.181], [6.004, 6.101, 19.479], [7.161, 2.542, 17.928], [4.277, 9.307, 17.924], [8.656, 4.123, 23.642], [0.511, 5.729, 19.53], [5.797, 2.374, 21.636], [3.408, 7.624, 23.644], [5.967, 10.112, 15.465], [1.735, 7.634, 20.026], [0.547, 2.372, 21.632], [9.802, 2.372, 23.219], [3.406, 4.124, 23.647], [8.746, 3.493, 14.041], [5.848, 4.122, 23.592], [9.804, 9.372, 23.223], [6.994, 0.59, 19.998], [9.801, 5.872, 23.22], [0.6, 0.624, 23.592], [0.87, 9.196, 16.177], [1.965, 4.123, 22.119], [3.078, 9.374, 21.832], [2.875, 0.446, 18.202], [5.8, 5.872, 21.635], [2.262, 7.628, 16.194], [9.755, 7.418, 19.29], [1.748, 4.124, 20.042], [8.658, 0.625, 23.647], [4.552, 9.373, 23.221], [7.215, 0.623, 22.121], [7.073, 7.674, 20.003], [0.335, 9.116, 19.546], [8.476, 7.742, 17.648], [2.339, 0.276, 16.256], [3.075, 2.374, 21.834], [3.079, 5.872, 21.832], [5.929, 2.297, 19.469], [5.848, 0.625, 23.594], [1.964, 0.622, 22.117], [3.183, 7.604, 18.313], [10.117, 5.174, 17.623], [8.327, 9.374, 21.838], [1.967, 7.623, 22.118], [4.549, 0.826, 19.295], [8.658, 7.62, 23.646], [0.599, 7.624, 23.59], [7.214, 4.123, 22.118], [6.893, 4.178, 19.956], [8.5, 4.022, 18.366], [0.672, 2.524, 19.445], [7.114, 8.919, 13.362], [9.685, 4.11, 19.927], [0.493, 4.898, 14.82], [7.547, 5.91, 18.08], [8.156, 0.693, 16.731], [8.712, 6.021, 14.144], [4.335, 4.547, 17.054], [10.069, 7.496, 16.188], [1.04, 2.547, 15.894], [4.347, 5.531, 14.001], [4.7, 4.686, 11.462], [6.262, 8.579, 14.915], [4.775, 7.938, 14.477], [0.496, 3.756, 12.703], [7.37, 7.567, 15.781], [5.482, 4.333, 15.901], [1.749, 9.174, 18.136], [3.583, 10.267, 14.158], [1.33, 1.468, 13.66]]}, "run_times": ["melt and quench of 2 cells with the learned potential PET-MAD, 64 runs (163 atoms): 2,560 to 5,248 s each on 4 vCPUs (AMD EPYC, Intel Xeon).", "r²SCAN relaxation, 128 runs (163 atoms): 107 to 1,574 s each on 16 vCPUs (AMD EPYC, Intel Xeon).", "HSE06 single point, 4 runs (163 atoms): 439 to 1,027 s each on 16 vCPUs (AMD EPYC, Intel Xeon)."]}